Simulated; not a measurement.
{"formula": "La5Ni5Cu2", "space_group": "C2/m", "property": "plasma frequency and Fermi velocity", "method": {"name": "r²SCAN", "program": "The DFT code and BoltzTraP2 26.3.1", "known_error": "In our tests on 28 metals, its plasma frequencies missed the measured ones by 13% in the median and were mostly too high, most of all in the magnets Fe and FeSn, at 1.7 and 2.6 times the measured."}, "notes": ["BoltzTraP2 interpolated the bands from 4654 irreducible k-points. The sums over the Fermi surface are at 300 K, without spin–orbit coupling. The plasma frequency is Drude's, unscreened. All electrons are taken to have one mean free path λ, which isn't calculated. Correlations that make electrons heavier are left out."], "values": {"plasma_frequency_eV": 2.64, "rms_fermi_velocity_1e5_m_per_s": 2.83, "resistivity_times_mean_free_path_1e-16_ohm_m2": 21.6, "lowest_plasma_frequency_eV": 2.15, "highest_plasma_frequency_eV": 3.05, "resistivity_times_mean_free_path_along_best_axis_1e-16_ohm_m2": 17.5, "resistivity_times_mean_free_path_along_worst_axis_1e-16_ohm_m2": 29.7}, "structure": {"cell": {"a": 14.595, "b": 3.883, "c": 11.241, "beta": 127.42}, "sites": [["La", "2a", 0, 0, 0], ["La", "4i", 0.1007, 0, 0.4207], ["La", "4i", 0.1911, 0, 0.8225], ["Ni", "2d", 0, 0.5, 0.5], ["Ni", "4i", 0.2815, 0, 0.3387], ["Ni", "4i", 0.4411, 0, 0.1407], ["Cu", "4i", 0.3473, 0, 0.7356]], "relaxed_in": "r²SCAN", "starting_structure": "a calculated one from the Alexandria database"}, "ground_state": {"method": "r²SCAN", "program": "dft", "energy_above_hull_meV_per_atom": 44, "magnetic_order": "none"}, "notes_on_the_results": {"notes": ["The plasma frequency is 3.05 eV along b, 2.65 at 14° from a and 2.15 at 14° from the normal to the ab plane, with a root mean square of 2.64. On their own k-mesh, these sums have 0.70 states per eV and atom at the Fermi level.", "The resistivity times λ is 17.5 × 10⁻¹⁶ Ω m² along b, 20.8 at 18° from a and 29.7 at 18° from the normal to the ab plane, with a harmonic mean of 21.6."]}, "run_times": {"this_property": ["r²SCAN single point with band energies, 15 runs (12 atoms, 180 k-points): from 16 s (bands at 88 k-points) to 49 s (bands at 837 k-points) on 16 vCPUs (AMD EPYC), summing to 9.6 min.", "BoltzTraP2, band interpolation and Boltzmann transport, 4 runs (12 atoms, 7 bands): from 2 s (88 irreducible k-points) to 13 s (1,675 irreducible k-points) on 4 vCPUs (AMD EPYC), summing to 22 s.", "BoltzTraP2, band interpolation and Boltzmann transport (12 atoms, 7 bands, 4,654 irreducible k-points): 44 s on 32 vCPUs (AMD EPYC).", "Together these used 3.0 vCPU-hours."]}}